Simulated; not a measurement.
{"formula": "Cs3TiTe3", "space_group": "C2/m", "property": "altermagnetism and spin splitting", "method": {"name": "r²SCAN+rVV10", "program": "dft", "known_error": "Its classing of a given order agreed with a second analysis for all 137 antiferromagnets in our tests, so it is as sure as the calculated order and structure."}, "notes": ["The values leave out spin–orbit coupling.", "The remaining notes are on the crystal's structure and ground state.", "Without a U, the gap in r²SCAN+rVV10 of a compound with moments on an open d shell can be several times too narrow.", "r²SCAN+rVV10 can choose the wrong magnetic order, or give one to a crystal that really has none."], "structure": {"cell": {"a": 9.661, "b": 14.089, "c": 9.614, "beta": 107.54}, "sites": [["Cs", "4g", 0, 0.1599, 0], ["Cs", "4h", 0, 0.3011, 0.5], ["Cs", "4i", 0.3887, 0, 0.1301], ["Ti", "4i", 0.1343, 0, 0.6376], ["Te", "4i", 0.1452, 0, 0.3613], ["Te", "8j", 0.2292, 0.3485, 0.2228]], "relaxed_in": "r²SCAN+rVV10", "starting_structure": "a calculated one from the Alexandria database"}, "values": {"is_altermagnet": false, "largest_spin_moment_within_a_sphere_μB": 0.45}, "ground_state": {"method": "r²SCAN+rVV10", "program": "dft", "energy_above_hull_meV_per_atom": 0, "magnetic_order": "antiferromagnetic"}, "notes_on_the_results": {"notes": ["In the calculated order, spins are opposed in all of the Ti–Ti pairs at 3.10 Å. The real crystal's pattern can be another.", "It isn't an altermagnet, since an inversion takes one spin's atoms to the other's, which makes the two spins' bands the same at every k-point. None of the orders that were searched is one."]}}